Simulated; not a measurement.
{"material": "Pm-3m LaMg(110) on P6₃/mmc Er(10-10)", "family": "joints between two conductors", "design": {"substrate": "Er", "film": "LaMg", "fit": 1}, "method": "One abrupt interface between two stoichiometric slabs in vacuum, at 0 K, with the film strained to the substrate. Indices are on the axes of each space group's standard setting. Each crystal was relaxed beforehand in r²SCAN+rVV10 in VASP. The learned potential PET-MAD ranked its faces and endings, and with D3 chose the arrangement, and but for magnetic metals and some other magnets set the film's thinning and inner displacements and each slab's far face, which DFT holds as they are. r²SCAN+rVV10 in our DFT code (PAW, 480 eV, dipole correction) relaxed up to 6 Å on each side of the interface, and the same atoms of each slab alone, for up to three pairs of endings. The values are those of the pair with the highest work of separation less the cost of its two cuts, which is the potential's less what the bare slabs gain in DFT.", "check_against_measurements": {"summary": "The works were compared with published values for 30 pairs. The 6 pairs of solid elements, whose values rest on estimated surface energies, were 0.27 J/m² off (root mean square), but the 24 of a metal on a carbide, nitride or boride, mostly measured as liquid drops and then raised by 28% (the median by which the solid metals' calculated surface energies exceed their liquids' measured surface tensions), were 1.3 J/m² too high on average, and their differences hardly beat predicting none (1.15 against 1.26 J/m²). The work functions of 41 faces, nearly all of elements, were 0.31 eV off, and 0.11 eV too low on average. Works between other compounds, and the distance, are unchecked. About a fifth of the library was added after this comparison: most of its magnets, ordered alloys and semimetals, every crystal of over 24 atoms, and those with Pr, Nd or a noble gas.", "properties": {"work of separation": {"bar": "missed, with an error in a change of 1.18 J/m², against a bar of 0.45 and 1.44 for predicting no change", "least_change_taken_as_resolved": "1.45 J/m²"}, "contact potential": {"bar": "missed, with an error in a change of 0.41 eV, against a bar of 0.30 and 0.82 for predicting no change", "least_change_taken_as_resolved": "0.45 eV"}}}, "known_limit": "Where our DFT code holds a lanthanide's 4f shell in the core, it uses pslibrary's PAW files with an added f projector. That projector was set by agreement with VASP, so a repeat in VASP isn't wholly independent.", "warnings": ["The 4f electrons of Er are held in the core, as for a trivalent atom, by pslibrary's PAW files with an added f projector that was set by agreement with VASP.", "Nothing tests how far the two crystals would react in time, or whether this interface could be grown. Other faces, endings or oxygen contents can give very different values."], "substrate": {"formula": "Er", "space_group": "P6_3/mmc", "lattice_lengths_A": [3.568, 3.568, 5.516], "face": "(10-10)", "cells_in_the_ending": 1, "outer_planes_before_relaxing": "Er, Er at 1.0 Å", "bare_work_function_eV": 3.56}, "film": {"formula": "LaMg", "space_group": "Pm-3m", "lattice_lengths_A": [3.963, 3.963, 3.963], "face": "(110)", "cells_in_the_ending": 1, "outer_planes_before_relaxing": "LaMg, LaMg at 2.8 Å", "on_the_relaxed_bare_face": "each element's outermost atom lies at a depth of 0.0 Å for Mg and 0.1 Å for La", "note": "The lattice lengths are the unstrained crystal's, and the bare levels the strained film's.", "bare_work_function_eV": 3.36}, "fit": "7 cells of LaMg(110) on 8 of Er(10-10), with [2-21] along [1-21-1], in 157.5 Å² and 134 atoms; the film is strained by +1.3% and +0.0% in the plane and −0.1% along its normal", "values": {"work_of_separation_J_per_m2": 1.81, "shortest_distance_across_A": 3.05, "contact_potential_eV": -0.2}, "standard_errors": {}, "definitions": {"work_of_separation_J_per_m2": "The energy to part the interface into two relaxed slabs, with the film still strained.", "shortest_distance_across_A": "The shortest distance between an atom of the substrate and one of the film.", "contact_potential_eV": "The film's work function less the substrate's, on the bare faces that join."}, "search": ["the learned potential PET-MAD, with D3's dispersion, relaxed 32 placings, and has a work of separation of 1.81 J/m² for this one", "Er ends, before relaxing and in one cell of its face, in Er, Er at 1.0 Å", "LaMg ends, before relaxing and in one cell of its face, in LaMg, LaMg at 2.8 Å", "the potential has no spin, and was given Y in place of Er"], "other_endings": [], "bonding": "shortest distance across 3.05 Å (Mg–Er, the film's atom first); contacts within 1.17 times their covalent radii and 0.7 Å of both atoms' shortest: Mg–Er 10.8 per nm² at 3.05–3.74 Å, La–Er 10.2 per nm² at 3.12–3.81 Å", "structure": {"cell_A": [[-10.705, -5.516, 0.0], [7.137, -11.033, 0.0], [0.0, 0.0, 38.4]], "symbols": "Er Er Er Er Er Er Er Er Er Er Er Er Er Er Er Er Er Er Er Er Er Er Er Er Er Er Er Er Er Er Er Er Er Er Er Er Er Er Er Er Er Er Er Er Er Er Er Er Er Er Er Er Er Er Er Er Er Er Er Er Er Er Er Er La Mg La Mg La Mg La Mg La Mg La Mg La Mg La Mg La Mg La Mg La Mg La Mg La Mg La Mg La Mg La Mg La Mg La Mg La Mg La Mg La Mg La Mg La Mg La Mg La Mg La Mg La Mg La Mg La Mg La Mg La Mg La Mg La Mg La Mg La Mg", "substrate_atoms": 64, "positions_from_the_learned_potential_A": [[1.77, -12.41, 7.15], [-7.15, -4.14, 8.29], [3.56, -12.41, 10.27], [-5.36, -4.14, 11.37], [1.78, -12.41, 13.51], [-7.12, -4.18, 14.6], [3.54, -12.28, 16.67], [-5.28, -4.13, 17.64], [-1.8, -6.9, 7.15], [-3.58, -9.66, 8.29], [-0.01, -6.9, 10.27], [-1.79, -9.66, 11.37], [-1.8, -6.89, 13.51], [-3.56, -9.7, 14.58], [-0.03, -6.82, 16.75], [-1.7, -9.68, 17.64], [-1.8, -1.38, 7.15], [-3.58, -4.14, 8.29], [-0.01, -1.38, 10.27], [-1.79, -4.14, 11.37], [-1.78, -1.37, 13.52], [-3.57, -4.12, 14.57], [-0.07, -1.34, 16.81], [-1.9, -4.11, 17.66], [1.77, -6.9, 7.15], [-0.01, -9.66, 8.29], [3.56, -6.9, 10.27], [1.78, -9.66, 11.37], [1.77, -6.88, 13.51], [-0.01, -9.64, 14.59], [3.48, -6.89, 16.71], [1.66, -9.62, 17.66], [-8.93, -6.9, 7.15], [-0.01, -4.14, 8.29], [-7.14, -6.9, 10.27], [1.78, -4.14, 11.37], [-8.92, -6.9, 13.58], [-0.03, -4.11, 14.62], [-7.04, -6.94, 16.85], [1.76, -4.0, 17.65], [-1.8, -12.41, 7.15], [-3.58, -15.18, 8.29], [-0.01, -12.41, 10.27], [-1.79, -15.17, 11.37], [-1.78, -12.43, 13.5], [-3.59, -15.18, 14.61], [0.01, -12.47, 16.65], [-1.74, -15.33, 17.62], [-5.36, -12.41, 7.15], [3.56, -9.66, 8.29], [-3.57, -12.41, 10.27], [5.35, -9.66, 11.37], [-5.36, -12.41, 13.55], [3.55, -9.62, 14.58], [-3.5, -12.44, 16.74], [5.35, -9.46, 17.74], [-5.36, -6.9, 7.15], [-7.15, -9.66, 8.29], [-3.57, -6.9, 10.27], [-5.36, -9.66, 11.37], [-5.35, -6.91, 13.51], [-7.12, -9.65, 14.61], [-3.55, -7.01, 16.6], [-5.36, -9.86, 17.72], [-3.33, -6.23, 31.25], [-5.88, -8.59, 31.25], [-6.13, -6.62, 28.54], [-3.07, -8.2, 28.57], [-3.33, -6.23, 25.76], [-5.88, -8.59, 25.76], [-6.15, -6.62, 23.1], [-3.15, -8.18, 23.04], [-3.41, -6.34, 20.06], [-6.15, -8.43, 20.29], [-2.82, -10.17, 31.25], [-5.37, -12.53, 31.25], [-5.62, -10.56, 28.54], [-2.56, -12.14, 28.57], [-2.82, -10.17, 25.76], [-5.37, -12.53, 25.76], [-5.7, -10.63, 22.91], [-2.6, -12.13, 23.09], [-2.99, -10.15, 20.45], [-5.42, -12.47, 19.83], [2.28, -5.44, 31.25], [-0.27, -7.81, 31.25], [-0.53, -5.83, 28.54], [2.54, -7.41, 28.57], [2.28, -5.44, 25.76], [-0.27, -7.8, 25.76], [-0.57, -5.95, 22.98], [2.49, -7.43, 23.08], [2.31, -5.73, 20.2], [-0.3, -7.85, 19.97], [-2.31, -14.11, 31.25], [5.85, -10.96, 31.25], [5.59, -8.99, 28.54], [-9.19, -5.05, 28.57], [-2.31, -14.11, 25.76], [5.84, -10.96, 25.76], [5.6, -8.92, 22.85], [-9.16, -5.02, 22.9], [-2.45, -13.85, 20.24], [5.97, -11.19, 20.18], [2.79, -9.38, 31.25], [0.24, -11.75, 31.25], [-0.02, -9.77, 28.54], [3.05, -11.35, 28.57], [2.79, -9.38, 25.76], [0.24, -11.74, 25.76], [-0.02, -9.82, 22.88], [3.1, -11.38, 23.08], [2.9, -9.43, 20.48], [0.18, -11.7, 19.83], [-8.94, -7.02, 31.25], [-0.78, -3.87, 31.25], [-1.03, -1.89, 28.54], [2.03, -3.47, 28.57], [-8.94, -7.02, 25.76], [-0.78, -3.86, 25.76], [-1.05, -1.89, 23.09], [1.97, -3.5, 22.87], [-8.98, -6.97, 20.15], [-0.55, -3.85, 20.43], [-3.84, -2.29, 31.25], [-6.39, -4.65, 31.25], [0.49, -13.71, 28.54], [-3.58, -4.26, 28.57], [-3.84, -2.29, 25.76], [-6.39, -4.65, 25.76], [0.49, -13.59, 22.94], [-3.6, -4.26, 22.9], [-3.88, -2.14, 20.12], [-6.64, -4.71, 20.38]], "relaxed_positions_A": [[1.77, -12.41, 7.15], [-7.15, -4.14, 8.29], [3.56, -12.41, 10.27], [-5.36, -4.14, 11.37], [1.78, -12.42, 13.46], [-7.12, -4.19, 14.46], [3.56, -12.28, 16.5], [-5.3, -4.09, 17.39], [-1.8, -6.9, 7.15], [-3.58, -9.66, 8.29], [-0.01, -6.9, 10.27], [-1.79, -9.66, 11.37], [-1.8, -6.9, 13.47], [-3.56, -9.7, 14.45], [-0.01, -6.84, 16.54], [-1.68, -9.67, 17.39], [-1.8, -1.38, 7.15], [-3.58, -4.14, 8.29], [-0.01, -1.38, 10.27], [-1.79, -4.14, 11.37], [-1.81, -1.38, 13.46], [-3.58, -4.14, 14.47], [-0.09, -1.38, 16.63], [-1.88, -4.2, 17.4], [1.77, -6.9, 7.15], [-0.01, -9.66, 8.29], [3.56, -6.9, 10.27], [1.78, -9.66, 11.37], [1.76, -6.88, 13.44], [-0.01, -9.65, 14.45], [3.46, -6.94, 16.53], [1.64, -9.68, 17.4], [-8.93, -6.9, 7.15], [-0.01, -4.14, 8.29], [-7.14, -6.9, 10.27], [1.78, -4.14, 11.37], [-8.93, -6.91, 13.54], [-0.04, -4.12, 14.48], [-7.05, -6.93, 16.67], [1.76, -3.99, 17.3], [-1.8, -12.41, 7.15], [-3.58, -15.18, 8.29], [-0.01, -12.41, 10.27], [-1.79, -15.17, 11.37], [-1.78, -12.44, 13.43], [-3.6, -15.2, 14.47], [-0.02, -12.49, 16.48], [-1.77, -15.37, 17.29], [-5.36, -12.41, 7.15], [3.56, -9.66, 8.29], [-3.57, -12.41, 10.27], [5.35, -9.66, 11.37], [-5.36, -12.42, 13.51], [3.54, -9.64, 14.45], [-3.48, -12.42, 16.54], [5.36, -9.46, 17.48], [-5.36, -6.9, 7.15], [-7.15, -9.66, 8.29], [-3.57, -6.9, 10.27], [-5.36, -9.66, 11.37], [-5.34, -6.92, 13.46], [-7.12, -9.65, 14.47], [-3.58, -7.05, 16.47], [-5.37, -9.9, 17.47], [-3.36, -6.2, 31.08], [-5.91, -8.57, 31.08], [-6.16, -6.6, 28.37], [-3.1, -8.17, 28.4], [-3.36, -6.2, 25.59], [-5.91, -8.57, 25.59], [-6.15, -6.6, 22.89], [-3.14, -8.14, 22.88], [-3.42, -6.3, 19.91], [-6.08, -8.41, 20.04], [-2.85, -10.14, 31.08], [-5.4, -12.51, 31.08], [-5.65, -10.54, 28.37], [-2.59, -12.11, 28.4], [-2.85, -10.14, 25.59], [-5.4, -12.51, 25.59], [-5.67, -10.57, 22.71], [-2.6, -12.11, 22.9], [-2.96, -10.11, 20.27], [-5.39, -12.47, 19.63], [2.25, -5.42, 31.08], [-0.3, -7.78, 31.08], [-0.55, -5.81, 28.37], [2.51, -7.38, 28.4], [2.25, -5.41, 25.59], [-0.3, -7.78, 25.59], [-0.56, -5.89, 22.79], [2.51, -7.38, 22.89], [2.34, -5.6, 19.92], [-0.28, -7.78, 19.72], [-2.34, -14.09, 31.08], [5.82, -10.93, 31.08], [5.56, -8.96, 28.37], [-9.22, -5.02, 28.4], [-2.34, -14.08, 25.59], [5.82, -10.93, 25.59], [5.59, -8.93, 22.68], [-9.18, -4.99, 22.71], [-2.42, -13.89, 19.96], [5.98, -11.11, 19.97], [2.76, -9.36, 31.08], [0.21, -11.72, 31.08], [-0.04, -9.75, 28.37], [3.02, -11.33, 28.4], [2.76, -9.35, 25.59], [0.21, -11.72, 25.59], [-0.04, -9.76, 22.69], [3.06, -11.35, 22.89], [2.91, -9.38, 20.28], [0.21, -11.7, 19.66], [-8.97, -6.99, 31.08], [-0.81, -3.84, 31.08], [-1.06, -1.87, 28.37], [2.0, -3.44, 28.4], [-8.97, -6.99, 25.59], [-0.81, -3.84, 25.59], [-1.06, -1.85, 22.88], [1.97, -3.47, 22.69], [-8.96, -6.97, 19.91], [-0.55, -3.82, 20.16], [-3.87, -2.26, 31.08], [-6.42, -4.63, 31.08], [0.47, -13.69, 28.37], [-3.61, -4.23, 28.4], [-3.87, -2.26, 25.59], [-6.42, -4.63, 25.59], [0.48, -13.6, 22.78], [-3.61, -4.23, 22.78], [-3.8, -2.14, 19.92], [-6.63, -4.65, 20.13]], "largest_force_eV_per_A": 0.024}, "run_times": ["structure search with the learned potential PET-MAD and D3 (134 atoms): 162 s on 16 vCPUs (AMD EPYC).", "r²SCAN+rVV10 relaxation of a slab in our DFT code, 2 runs (64 to 134 atoms): 200 to 1,627 s each on 16 vCPUs (AMD EPYC, Intel Xeon).", "r²SCAN+rVV10 single point of a slab in our DFT code (134 atoms): 630 s on 60 vCPUs (Intel Xeon).", "r²SCAN+rVV10 single point of a slab in our DFT code (64 atoms): 157 s on 16 vCPUs (AMD EPYC).", "r²SCAN+rVV10 relaxation of a slab in our DFT code (70 atoms): 327 s on 16 vCPUs (AMD EPYC).", "r²SCAN+rVV10 single point of a slab in our DFT code (70 atoms): 519 s on 16 vCPUs (AMD EPYC)."]}